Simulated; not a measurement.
{"formula": "RbBiZn2Br8", "space_group": "R-3", "property": "Bader charges", "method": {"name": "r²SCAN+rVV10, with Bader's analysis of the density", "program": "our DFT code", "known_error": "In our tests on over 100 crystals, our DFT code's and VASP's mean charges of an element differed by 0.01 e in the median, and by about 0.3 e at most, in perchlorates, where our DFT code's match a calculation with all the electrons."}, "notes": ["Sites are numbered by element in the order of the structure's list, and are given only where an element's atoms differ by 0.05 e or more.", "A Bader charge is not an oxidation state: in a salt it's usually smaller, and in an alloy it also counts how the atoms share the space.", "Our own script averages the atoms' charges, and gives any maximum of the density on a bond between two like atoms of a non-metal or metalloid to those atoms.", "The values leave out spin–orbit coupling.", "The remaining notes are on the crystal's structure and ground state.", "Without spin–orbit coupling, the gap in r²SCAN+rVV10 of a compound of Pb, Bi or Po can be far wider than the real one, as it is in PbTe and Bi₂Te₃.", "With spin–orbit coupling a gap in r²SCAN+rVV10 is usually too narrow, so it needn't be nearer the real one than the gap without."], "values": {"mean_charges_e": {"Rb": 0.89, "Bi": 1.55, "Zn": 1.02, "Br": -0.56}, "charges_of_unlike_sites_e": {"Br1": -0.61, "Br2": -0.54}, "mean_basin_volumes_Å3": {"Rb": 31.4, "Bi": 22.0, "Zn": 13.8, "Br": 37.2}}, "structure": {"cell": {"a": 6.731, "c": 28.974}, "sites": [["Rb", "3a", 0, 0, 0], ["Bi", "3b", 0, 0, 0.5], ["Zn", "6c", 0, 0, 0.2533], ["Br", "6c", 0, 0, 0.3334], ["Br", "18f", 0.0058, 0.3162, 0.8906]], "relaxed_in": "r²SCAN+rVV10", "starting_structure": "a calculated one from the Alexandria database"}, "ground_state": {"method": "r²SCAN+rVV10", "program": "our DFT code", "energy_above_hull_meV_per_atom": 33, "magnetic_order": "none"}, "run_times": {"this_property": ["Our DFT code, r²SCAN+rVV10 single point with Bader charges (12 atoms, 108 k-points): 47 s on 4 vCPUs (Intel Xeon)."]}}